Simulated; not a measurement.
{"series": "A metal's adatom takes a ligand from the terrace and desorbs (the metal and its face: Ru on Ru(0001); the atoms of that element that it already has: 2; its other ligands, which are O atoms: 1; the atoms of that element on the cell's terrace: 4)", "what_changes": "the element that it takes", "about": "These values are gathered from the members' own records, and the series may have further members that aren't given here. A pair of members is compared in the methods that have both. The methods disagree on it if two put it in opposite orders, each by more than any stated margin, and it's otherwise too close to tell if one is within that margin. Signs are counted likewise. A percentage is null where the mean size is within the margin. Agreement between methods doesn't show that they're right.", "quantities": [{"quantity": "the reaction energy of the ligand's uptake, to the lowest adsorbed product found, in eV", "methods_and_checks": ["Plane-wave PAW DFT on slabs in the DFT code, with no zero-point terms. A learned potential proposed the structures, r²SCAN+rVV10 converged them, and any other method is a single point on those. This sort of step hasn't been checked against measurements. In a related check of 14 measured bonds of H, O, Cl and I atoms to metals, r²SCAN+rVV10 overbound by a mean 12% (28% in the four with a halogen), where RPBE erred by 5%. RPBE has no dispersion term, so can put a state that dispersion binds, as it does a large adsorbed molecule, far too high. The methods' agreement is therefore also counted without it."], "members": [{"member": "F", "note": "Its own record lists a doubt.", "r²SCAN+rVV10": 0.12, "rev-vdW-DF2": 0.25, "RPBE": 0.4}, {"member": "Cl", "note": "Its own record lists a doubt. One of its adsorbed product's ligands still sits in a hollow of the terrace.", "r²SCAN+rVV10": -0.07, "rev-vdW-DF2": -0.04, "RPBE": 0.09}], "agreement": {"margin": 0.03, "all methods but RPBE": {"on_each_member's_sign": {"agree": 2, "disagree": 0}, "on_each_pair's_order": {"agree": 1, "disagree": 0}}, "all methods": {"on_each_member's_sign": {"agree": 1, "disagree": 1}, "on_each_pair's_order": {"agree": 1, "disagree": 0}}, "rev-vdW-DF2 against r²SCAN+rVV10": {"on_each_member's_sign": {"agree": 2, "disagree": 0}, "on_each_pair's_order": {"agree": 1, "disagree": 0}, "mean_difference": 0.08, "mean_absolute_difference_as_percent_of_the_mean_size": 84.2, "mean_absolute_difference_in_changes_between_members_as_percent_of_their_mean_size": 52.6}, "RPBE against r²SCAN+rVV10": {"on_each_member's_sign": {"agree": 1, "disagree": 1}, "on_each_pair's_order": {"agree": 1, "disagree": 0}, "mean_difference": 0.22, "mean_absolute_difference_as_percent_of_the_mean_size": 231.6, "mean_absolute_difference_in_changes_between_members_as_percent_of_their_mean_size": 63.2}}}, {"quantity": "the desorption energy of the lowest adsorbed product found, in eV", "methods_and_checks": ["Plane-wave PAW DFT on slabs in the DFT code, with no zero-point terms. A learned potential proposed the structures, r²SCAN+rVV10 converged them, and any other method is a single point on those. This sort of step hasn't been checked against measurements. In a related check of 14 measured bonds of H, O, Cl and I atoms to metals, r²SCAN+rVV10 overbound by a mean 12% (28% in the four with a halogen), where RPBE erred by 5%. RPBE has no dispersion term, so can put a state that dispersion binds, as it does a large adsorbed molecule, far too high. The methods' agreement is therefore also counted without it."], "members": [{"member": "F", "note": "Its own record lists a doubt.", "r²SCAN+rVV10": 4.92, "rev-vdW-DF2": 4.31, "RPBE": 2.52}, {"member": "Cl", "note": "Its own record lists a doubt. One of its adsorbed product's ligands still sits in a hollow of the terrace.", "r²SCAN+rVV10": 6.13, "rev-vdW-DF2": 5.55, "RPBE": 3.25}], "agreement": {"margin": 0.03, "all methods but RPBE": {"on_each_member's_sign": {"agree": 2, "disagree": 0}, "on_each_pair's_order": {"agree": 1, "disagree": 0}}, "all methods": {"on_each_member's_sign": {"agree": 2, "disagree": 0}, "on_each_pair's_order": {"agree": 1, "disagree": 0}}, "rev-vdW-DF2 against r²SCAN+rVV10": {"on_each_member's_sign": {"agree": 2, "disagree": 0}, "on_each_pair's_order": {"agree": 1, "disagree": 0}, "mean_difference": -0.595, "mean_absolute_difference_as_percent_of_the_mean_size": 10.8, "mean_absolute_difference_in_changes_between_members_as_percent_of_their_mean_size": 2.5}, "RPBE against r²SCAN+rVV10": {"on_each_member's_sign": {"agree": 2, "disagree": 0}, "on_each_pair's_order": {"agree": 1, "disagree": 0}, "mean_difference": -2.64, "mean_absolute_difference_as_percent_of_the_mean_size": 47.8, "mean_absolute_difference_in_changes_between_members_as_percent_of_their_mean_size": 39.7}}}, {"quantity": "the reaction energy, to the product in the gas, in eV", "methods_and_checks": ["Plane-wave PAW DFT on slabs in the DFT code, with no zero-point terms. A learned potential proposed the structures, r²SCAN+rVV10 converged them, and any other method is a single point on those. This sort of step hasn't been checked against measurements. In a related check of 14 measured bonds of H, O, Cl and I atoms to metals, r²SCAN+rVV10 overbound by a mean 12% (28% in the four with a halogen), where RPBE erred by 5%. RPBE has no dispersion term, so can put a state that dispersion binds, as it does a large adsorbed molecule, far too high. The methods' agreement is therefore also counted without it."], "members": [{"member": "F", "note": "Its own record lists a doubt.", "r²SCAN+rVV10": 5.04, "rev-vdW-DF2": 4.55, "RPBE": 2.92}, {"member": "Cl", "note": "Its own record lists a doubt. One of its adsorbed product's ligands still sits in a hollow of the terrace.", "r²SCAN+rVV10": 6.06, "rev-vdW-DF2": 5.52, "RPBE": 3.35}], "agreement": {"margin": 0.03, "all methods but RPBE": {"on_each_member's_sign": {"agree": 2, "disagree": 0}, "on_each_pair's_order": {"agree": 1, "disagree": 0}}, "all methods": {"on_each_member's_sign": {"agree": 2, "disagree": 0}, "on_each_pair's_order": {"agree": 1, "disagree": 0}}, "rev-vdW-DF2 against r²SCAN+rVV10": {"on_each_member's_sign": {"agree": 2, "disagree": 0}, "on_each_pair's_order": {"agree": 1, "disagree": 0}, "mean_difference": -0.515, "mean_absolute_difference_as_percent_of_the_mean_size": 9.3, "mean_absolute_difference_in_changes_between_members_as_percent_of_their_mean_size": 4.9}, "RPBE against r²SCAN+rVV10": {"on_each_member's_sign": {"agree": 2, "disagree": 0}, "on_each_pair's_order": {"agree": 1, "disagree": 0}, "mean_difference": -2.42, "mean_absolute_difference_as_percent_of_the_mean_size": 43.5, "mean_absolute_difference_in_changes_between_members_as_percent_of_their_mean_size": 57.8}}}]}